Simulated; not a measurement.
{"formula": "YbYCl6", "space_group": "C2", "property": "one free layer's structure and bands, and the energy to peel it off the crystal", "method": {"name": "r²SCAN+rVV10, with HSE06 for the gap that is marked so", "program": "dft", "known_error": "Layers with moments or a Hubbard U are all but untested against measurement, and in our tests of r²SCAN+rVV10 on others its exfoliation energies lay within the wide scatter of measurements for three crystals and 35% under the one measurement for a fourth, the gaps of 11 monolayers were on average a fifth narrower than tunnelling spectra give on a substrate (which itself narrows them), and the ionisation energies of three dichalcogenides were within 0.15 eV of the usual values on a substrate, so that with the narrow gaps their affinities came out 0.4 to 0.6 eV too large, while wide-gap BN's ionisation energy was 1.5 eV too small. Those tests were all without HSE06."}, "notes": ["The f electrons may fill other orbitals in each run in HSE06 or with spin–orbit coupling, which isn't checked, so those gaps are less sure.", "The layer's other figures leave out spin–orbit coupling.", "The free layer keeps the order of spins that it has within the crystal, though the crystal as a whole is antiferromagnetic, and no other was tried.", "The shortest contact between the crystal's layers is Cl–Cl.", "The layer was relaxed with about 14 Å of vacuum between its images, keeping its symmetry, and wasn't tested for distortions or unstable vibrations. Its cell is converged to about 0.3% by its stress, with any steps made between relaxations in fixed cells.", "The space group and the ground state are the bulk crystal's, as are the sizes of the errors in the later notes, though their warnings about the method hold for the layer too.", "The remaining notes are on the crystal's structure and ground state.", "r²SCAN binds trivalent Yb too weakly, by about 0.6 eV for each Yb atom beyond its usual error, and divalent YbCl₂ by 0.4, in our tests against measurement. It also puts Yb's filled 4f levels too high, which narrows the gap of a compound of divalent Yb or closes it.", "Beside the open 4f shell of trivalent Ce, Eu or Yb, the gap in r²SCAN+rVV10 usually opens at the 4f levels, and was 4 to 8 times too narrow in our tests on five oxides.", "With spin–orbit coupling a gap in r²SCAN+rVV10 is usually too narrow, so it needn't be nearer the real one than the gap without.", "r²SCAN+rVV10 can choose the wrong magnetic order, or give one to a crystal that really has none."], "caution": "Some of these results are doubtful; see the notes after them.", "structure": {"free_layer": {"layer_group_in_its_standard_setting": "p312", "cell": {"a": 6.786, "b": 6.786, "gamma": 120.0}, "columns": ["element", "x", "y", "height_Å", "moment_within_its_sphere_μB"], "atoms": [["Yb", 0.0, 0.0, 0.0, 0.88], ["Y", 0.3333, 0.6667, 0.0, 0.0], ["Cl", 0.0234, 0.3289, -1.454, 0.02], ["Cl", 0.3055, 0.9766, -1.454, 0.02], ["Cl", 0.6711, 0.6945, -1.454, 0.02], ["Cl", 0.0234, 0.6945, 1.454, 0.02], ["Cl", 0.3055, 0.3289, 1.454, 0.02], ["Cl", 0.6711, 0.9766, 1.454, 0.02]], "relaxed_in": "r²SCAN+rVV10"}, "bulk_crystal": {"cell": {"a": 6.79, "b": 11.722, "c": 6.275, "beta": 110.99}, "sites": [["Yb", "2a", 0, 0, 0], ["Y", "2a", 0, 0.3326, 0], ["Cl", "4c", 0.2235, 0.1641, 0.2505], ["Cl", "4c", 0.2398, 0.991, 0.7572], ["Cl", "4c", 0.2458, 0.344, 0.7558]], "relaxed_in": "r²SCAN+rVV10", "starting_structure": "a guess, made by putting other elements into another crystal's structure, and relaxing or resizing it with learned potentials"}}, "values": {"exfoliation_energy_meV_per_Å2": 9.8, "exfoliation_energy_meV_per_atom": 49, "layer_band_gap_eV": 0.78, "layer_gap_is_direct": true, "layer_valence_top_at": "Γ", "layer_conduction_bottom_at": "Γ", "layer_band_gap_hse06_eV": 3.85, "layer_band_gap_with_spin_orbit_eV": 0.63, "layer_ionisation_energy_eV": 8.44, "layer_electron_affinity_eV": 7.66, "layer_magnetic_order": "ferromagnetic", "layer_net_moment_μB_per_formula_unit": 1.0, "layer_thickness_between_outermost_nuclei_Å": 2.91, "layer_strain_when_freed_percent": {"least": 0.0, "greatest": 0.2}, "layer_spacing_in_the_crystal_Å": 5.86, "shortest_contact_between_layers_Å": 3.67}, "ground_state": {"method": "r²SCAN+rVV10", "program": "dft", "energy_above_hull_meV_per_atom": 15, "magnetic_order": "antiferromagnetic", "kind_of_order_is_decided_in_this_method": false}, "notes_on_the_results": {"notes": ["Where the edges lie is less sure than the gap, since other valleys may come close.", "In HSE06, by the DFT code, at the same positions and without spin–orbit coupling, the layer's gap is 3.85 eV. The crystal's gap in HSE06 is 3.55 eV.", "In the DFT code's r²SCAN+rVV10, the layer's gap is 0.63 eV with spin–orbit coupling and 0.78 eV without. The run with the coupling was started with the spins along the layer's normal.", "The remaining notes are on the crystal's structure and ground state.", "The magnetic order is undecided, since the lowest states are too close to rank with confidence.", "The gap depends on the order: in r²SCAN+rVV10 and on the same k-points, another state, with a net moment of 1.0 μB per formula unit, has a gap that is 0.10 eV narrower."]}, "run_times": {"this_property": ["r²SCAN+rVV10 single point, 9 runs (16 atoms, 100 k-points, spin-polarised): 26 s to 1.8 min each on 16 vCPUs, summing to 8.8 min.", "r²SCAN+rVV10 single point, 2 runs (8 atoms, 25 k-points, spin-polarised, cell with vacuum): 34 to 52 s each on 4 vCPUs (Intel Xeon).", "r²SCAN+rVV10 relaxation in a fixed cell, 4 runs (8 atoms, 25 k-points, spin-polarised, cell with vacuum, 4 steps): 14 to 37 s each on 16 vCPUs, summing to 96 s.", "r²SCAN+rVV10 single point with band energies, 5 runs (8 atoms, spin-polarised, cell with vacuum): from 14 s to 17 s (both of those: 25 k-points, bands at 36 k-points) on 16 vCPUs, summing to 75 s.", "HSE06 single point with band energies, 2 runs (spin-polarised): 3.4 min (8 atoms, 12 k-points, bands at 1 k-point, cell with vacuum) and 13 min (16 atoms, 18 k-points, bands at 4 k-points) on 16 vCPUs (Intel Xeon).", "r²SCAN+rVV10+SOC single point with band energies, 2 runs (8 atoms, 32 k-points, cell with vacuum): 22 s (with a search for the band edges over many further k-points) and 44 s (bands at 12 k-points) on 16 vCPUs (Intel Xeon).", "Together these used 7.8 vCPU-hours."]}}